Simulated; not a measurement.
{"formula": "LaCo2SnSb", "space_group": "P4/nmm", "property": "magnetic moments under pressure", "method": {"name": "r²SCAN, from cells of slightly less and more volume with the shape and atoms relaxed, at 0 K", "program": "dft", "known_error": "In our tests of r²SCAN on three strongly magnetic metals, the net moment's fall with pressure was within 12% of the measured one in two of them, but three times too small in YFe₂, and in 29 crystals whose d ln m/d ln V was 1 or more, another meta-GGA found no magnetic order in half, and typically differed by a factor of two in the rest."}, "notes": ["The values leave out spin–orbit coupling.", "The remaining notes are on the crystal's structure and ground state.", "r²SCAN puts the magnetic metals Cr, Fe and Co too low in energy beside many of their compounds, so one that has been made can seem unstable, most of all where that element is among its competing phases. r²SCAN puts grey tin, the reference for Sn, about 0.1 eV per atom too far below white tin, the metal (against the real difference in Mehl et al., arXiv:2010.07168). So a metal's formation energy can be about 0.1 eV too high for each Sn atom, as our fit to measured intermetallics also finds, with a wide scatter. That changes its energy above the hull only where elemental Sn is a competing phase.", "r²SCAN can give a metal moments that are too large, or that the real one lacks, and can choose the wrong order."], "caution": "The crystal's structure or ground state is in some doubt; see the notes after the results.", "structure": {"origin_choice": 2, "cell": {"a": 4.43, "c": 10.188}, "sites": [["La", "2c", 0.25, 0.25, 0.2406], ["Co", "2a", 0.75, 0.25, 0], ["Co", "2c", 0.25, 0.25, 0.6285], ["Sn", "2b", 0.75, 0.25, 0.5], ["Sb", "2c", 0.25, 0.25, 0.8728]], "relaxed_in": "r²SCAN", "starting_structure": "a calculated one from the Open Quantum Materials Database"}, "values": {"log_moment_slope_with_log_volume": 5.21, "hydrostatic_bulk_modulus_GPa": 101}, "ground_state": {"method": "r²SCAN", "program": "dft", "energy_above_hull_meV_per_atom": 197, "magnetic_order": "antiferromagnetic", "kind_of_order_is_decided_in_this_method": false}, "notes_on_the_results": {"notes": ["With 2% less and more volume (steps of 0.02 in ln V), and the shape and atoms relaxed, in the same magnetic order, the pressure changes by +2.16 and −1.88 GPa, which is a bulk modulus of 101 GPa. Each 1% of volume changes a by 0.37% and c by 0.26%.", "The integral of the spin density's size, which is 0.38 μB per atom, changes by −8.99% when squeezed and by +11.83% when stretched, so d ln m/d ln V is 5.21.", "The remaining notes are on the crystal's structure and ground state.", "The magnetic order is undecided, since the lowest states are too close to rank with confidence."]}, "run_times": {"this_property": ["r²SCAN relaxation in a fixed cell, 5 runs (20 atoms, 256 k-points, spin-polarised): from 92 s (3 steps) to 3.5 min (4 steps) on 16 vCPUs (Intel Xeon), summing to 13 min."]}}